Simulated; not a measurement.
{"formula": "CrPd6Al", "space_group": "Cmmm", "property": "electric field gradients and quadrupole couplings", "method": {"name": "r²SCAN", "program": "our DFT code", "known_error": "In our tests on 74 crystals, none a known magnet or with a U, 83 quadrupole couplings lay typically 10% from the measured ones, but small ones can be far off, and in four salts with nearly degenerate d orbitals Fe's Mössbauer splittings were mostly 1.6 to 3 times too large."}, "notes": ["The gradients are for atoms at rest. Vzz is the tensor's principal value of largest size. A coupling is the size of eQVzz/h, for the isotope's tabulated quadrupole moment Q (Stone, IAEA, INDC(NDS)-0833, 2021). A site's number counts its element's sites in the structure's order.", "The gradients are those of the magnetic state, whose order, uneven filling of the orbitals or slight distortion can give a site a gradient or an asymmetry that the structure's symmetry forbids. Where it makes a site's atoms differ, the largest is given. An NQR line leaves out the hyperfine field of that order, which would split it.", "The remaining notes are on the crystal's structure and ground state.", "r²SCAN puts the magnetic metals Cr, Fe and Co too low in energy beside many of their compounds, so one that has been made can seem unstable, most of all where that element is among its competing phases.", "r²SCAN can give a metal moments that are too large, or that the real one lacks, and can choose the wrong order."], "caution": "Some of these results are doubtful; see the notes after them.", "values": {"sites": {"Cr": {"Vzz_1e21_V_per_m2": -1.27, "asymmetry": 0.84, "isotope": "53Cr", "quadrupole_coupling_size_MHz": 4.61, "highest_NQR_line_MHz": 2.56}, "Pd1": {"Vzz_1e21_V_per_m2": -5.0, "asymmetry": 0.79, "isotope": "105Pd", "quadrupole_coupling_size_MHz": 79.8, "highest_NQR_line_MHz": 21.9}, "Pd2": {"Vzz_1e21_V_per_m2": -4.74, "asymmetry": 0.31, "isotope": "105Pd", "quadrupole_coupling_size_MHz": 75.6, "highest_NQR_line_MHz": 22.3}, "Pd3": {"Vzz_1e21_V_per_m2": 4.31, "asymmetry": 0.7, "isotope": "105Pd", "quadrupole_coupling_size_MHz": 68.8, "highest_NQR_line_MHz": 19.1}, "Al": {"Vzz_1e21_V_per_m2": 1.74, "asymmetry": 0.1, "Vzz_axis": "along b", "isotope": "27Al", "quadrupole_coupling_size_MHz": 6.18, "highest_NQR_line_MHz": 1.85}}}, "structure": {"cell": {"a": 7.443, "b": 7.92, "c": 3.978}, "sites": [["Cr", "2a", 0, 0, 0], ["Pd", "4e", 0.25, 0.25, 0], ["Pd", "4h", 0.2876, 0, 0.5], ["Pd", "4j", 0, 0.2182, 0.5], ["Al", "2b", 0.5, 0, 0]], "relaxed_in": "r²SCAN", "starting_structure": "a calculated one from the Alexandria database"}, "ground_state": {"method": "r²SCAN", "program": "our DFT code", "energy_above_hull_meV_per_atom": 28, "magnetic_order": "antiferromagnetic"}, "notes_on_the_results": {"notes": ["By Löwdin's projections, Al's p orbital along the axis of Vzz holds 0.67 electrons, and the two across it 0.72 each on average. These counts move charge from anions to cations, so they compare only between sites with like neighbours, and to about 0.03 electron. In our tests an imbalance of under 0.2 electron followed the gradient poorly.", "The gradient at Pd1, Pd2 and Pd3 is what is left of large parts that cancel. In our repeats of gradients over 0.3 × 10²¹ V/m² that passed our other checks, our DFT code's and VASP's sizes differed by over a quarter at 3 of 36 sites of Pd and 12 of 55 of Pt.", "At Cr, Pd1, Pd2 and Pd3, a coarser mesh of k-points may change the gradient by up to a quarter, or by 0.04 × 10²¹ V/m² where it is small.", "Where the asymmetry is near 1, Vzz's sign and axis say little."]}, "run_times": {"this_property": ["Our DFT code, r²SCAN single point with electric field gradients, 2 runs (16 atoms, spin-polarised): 24 s (392 k-points) and 40 s (810 k-points) on 16 vCPUs (AMD EPYC).", "Our DFT code, r²SCAN single point (16 atoms, 400 k-points, spin-polarised): 31 s on 16 vCPUs (AMD EPYC).", "Together these used 25 vCPU-minutes."]}}